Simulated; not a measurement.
{"formula": "AgCrZrS4", "space_group": "Imma", "property": "altermagnetism and spin splitting", "method": {"name": "r²SCAN", "program": "dft", "known_error": "Its classing of a given order agreed with a second analysis for all 137 antiferromagnets in our tests, so it is as sure as the calculated order and structure."}, "notes": ["The remaining notes are on the crystal's structure and ground state.", "r²SCAN can choose the wrong magnetic order, or give one to a crystal that really has none."], "caution": "The crystal's structure or ground state is in some doubt; see the notes after the results.", "values": {"is_altermagnet": false, "largest_spin_moment_within_a_sphere_μB": 2.78, "best_other_order_less_best_altermagnet_meV_per_magnetic_atom": -30}, "structure": {"cell": {"a": 7.368, "b": 7.526, "c": 10.385}, "sites": [["Ag", "4e", 0, 0.25, 0.6387], ["Cr", "4c", 0.25, 0.25, 0.25], ["Zr", "4a", 0, 0, 0], ["S", "8h", 0, 0.0365, 0.2457], ["S", "8i", 0.2371, 0.25, 0.0137]], "relaxed_in": "r²SCAN", "starting_structure": "a calculated one from the Materials Project"}, "ground_state": {"method": "r²SCAN", "program": "dft", "energy_above_hull_meV_per_atom": 6, "magnetic_order": "antiferromagnetic"}, "notes_on_the_results": {"notes": ["In the calculated order, spins are parallel out to 3.68 Å, and opposed in all of the Cr–Cr pairs at 6.41 Å and in none at 7.37 Å. The real crystal's pattern can be another.", "It isn't an altermagnet, since a translation takes one spin's atoms to the other's, which makes the two spins' bands the same at every k-point. Of the orders that were searched, the best altermagnet lies 30 meV per Cr higher. That compares the best order of each sort on the structure and k-points of the search's rougher runs, and so leaves out what each gains by relaxing.", "The remaining notes are on the crystal's structure and ground state.", "The crystal's relaxation began in space group Ima2 with 14 atoms in the primitive cell, and ended within 0.03 Å of the higher symmetry of space group Imma.", "Learned potentials relaxed some other structures of this formula and put them higher, and DFT didn't calculate them, so one may still be lower.", "Without a U, the gap in r²SCAN of a compound with moments on an open d shell can be several times too narrow."]}}